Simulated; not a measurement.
{"step": "Ta(NH3)I3* → Ta(NH3)I2* + I*", "face": "ε-TaN(10-11)", "about": "Part of a network of reactions for the thermal atomic layer deposition of TaN on itself. The slab was cut from the crystal at rev-vdW-DF2's lattice (a = 5.210, c = 2.913 Å), and is 9.2 Å thick, with its lowest 58% of atoms held and N outermost. In rev-vdW-DF2 it had the lowest surface energy of 12 endings with the film's own formula, of 4 low-index faces that aren't polar, each in its smallest cell. In rev-vdW-DF2's tests of this slab with Cl, CO and an adatom, a finer k-mesh than the energies' moved an energy of adsorption by up to 0.02 eV (0.7%), a wider cell (where the site was the same) by 0.006 eV (0.3%), and more held layers by 0.03 eV (1.1%), where the percentages are of those energies' mean size. Vibrations are taken on a rigid slab, so by the reduced mass the stretch of a bond to one of its N, other than H's, can be a quarter or more too low. The film is taken to be this form of the crystal, though it may grow in another, or be amorphous.", "method": "Plane-wave PAW DFT in our DFT code. rev-vdW-DF2 made the structures and vibrations, from starts that learned potentials proposed, and r²SCAN+rVV10, optB88-vdW and RPBE are single points on those structures. optB88-vdW is close kin to rev-vdW-DF2, so their agreement shows little, and RPBE has no dispersion, so it binds large fragments too weakly. A star marks what is adsorbed. Each fragment is alone in its cell on a clean face, where a film that grows is crowded and rough. Energies are electronic, with no zero-point energy unless they say so. The slab is Ta48N48, with its lowest 56 atoms held, in a cell of 1.12 nm² by 27.5 Å, with a dipole correction. Its k-mesh is 2×2 shifted for structures and 3×3 shifted for energies, which are extrapolated from a Gaussian smearing of 0.2 eV. Each energy had a search for lower electronic states. rev-vdW-DF2's also tested for a magnet, and the other methods have spin only where it found one. Wavenumbers are with the slab held still, so by the reduced mass the stretch of a bond to one of its atoms is too low, by up to about half where that atom is much the lighter. Reactants and products are each at their lowest found, and apart, from runs that aren't among those timed here. Atoms count as bonded within 1.22 times the sum of their covalent radii plus 0.1 Å, and hollows of different stacking aren't told apart.", "search": "The learned potential PET-MAD began 18 scans and 40 guesses with the bonds half made, and refined the lowest, which it also tried at 24 other places. Another learned potential climbed from 32 copies of the lowest tops. DFT tried 3 of the lowest paths, and a lower one may exist. Moves between sites and conformers are taken to be faster than the step. One calculator jumped between all these structures, which is the likely cause of any warning on its trajectory's energy.", "known_errors": ["Against 15 barriers of small molecules on Ru, Rh, Ir and NiAl, derived from measurements (three are those of functionals that match molecular beams, one of them RPBE), the mean absolute error was 0.41 eV (46% of the mean size) in rev-vdW-DF2, 0.50 (55%) in r²SCAN+rVV10, 0.35 (39%) in optB88-vdW and 0.16 (18%) in RPBE. On average rev-vdW-DF2 put the 7 from the gas 0.56 eV (77%) too low, the 5 splittings on the surface 0.29 eV (31%) too low and the 3 recombinations 0.28 eV (22%) too high. In rev-vdW-DF2, 29 differences between them of over 0.2 eV (0.87 on average) were 58% off, and 86% had the right sign. So rev-vdW-DF2 missed our pass mark (0.2 eV and 25%, with differences under 50% off and 85% right in sign). RPBE met it. Trends between faces are barely tested. No measured case had a halogen, a precursor or a large ligand, or was on Mo or a silicide.", "In all 26 whole reactions that were checked against tabulated enthalpies (of metal halides, carbonyls and RuO₄), all four methods put the way from the gaseous precursor to the film too far uphill, by a mean 1.6 to 1.9 eV a molecule (47% to 57% of the mean size). Their spread doesn't show this error, and how it's shared among the steps is unknown.", "A random 162 steps were searched again on PET-MAD alone, about three times as hard and from another seed. In rev-vdW-DF2 its top was over 0.1 eV lower (about 14% of a typical barrier) in 24, and that much higher in 11. Only 10 of the lower ones were converged saddles that lead to the products, and those were at most 0.5 eV lower.", "As a test of the program alone, VASP made r²SCAN+rVV10 single points on the same structures for 1099 steps of smaller fragments without spin. Its barriers differed from our DFT code's by a mean 0.004 eV (0.6% of their mean size), and by at most 0.03."], "outcome": "The top is a saddle that was converged on DFT's forces, with a negative curvature along its mode. DFT relaxations from its two sides gave the structures before and after it. Those could stop at 0.05 eV/Å, so either may be a shelf and no true minimum.", "top_above_the_reactants_eV": {"rev-vdW-DF2": 0.04, "r²SCAN+rVV10": 0.04, "optB88-vdW": 0.03, "RPBE": 0.01, "range": "0.03 eV, of values near zero (0.01 eV without RPBE)"}, "reaction_energy_eV": {"rev-vdW-DF2": -0.68, "r²SCAN+rVV10": -0.69, "optB88-vdW": -0.61, "RPBE": -0.82, "range": "0.21 eV, 30% of their mean size (0.08 eV without RPBE)", "signs": "agree"}, "rates": {"about": "By transition-state theory, at kT/h over the highest in free energy of the top and the two sides, with no tunnelling, diffusion or count of equivalent paths. Where two fragments meet, a constant is per site, and is to be multiplied by both coverages. The adsorbate's atoms vibrate harmonically on a rigid slab, with imaginary modes and those under 50 cm⁻¹ raised to that, which understates the entropy of what is loosely bound.", "°C": [200, 300, 400], "forward": {"rev-vdW-DF2_zero_point_change_to_the_top_eV": -0.01, "rev-vdW-DF2_prefactor_over_the_top_at_300_°C_per_s": "1.6e+12", "log10_rate_constant_per_s": {"rev-vdW-DF2": [11.9, 11.9, 12.0], "r²SCAN+rVV10": [11.8, 11.9, 11.9], "optB88-vdW": [11.9, 12.0, 12.0], "RPBE": [12.1, 12.2, 12.2], "range": [0.3, 0.3, 0.3], "range_without_RPBE": [0.1, 0.1, 0.1]}}, "backward": {"rev-vdW-DF2_zero_point_change_to_the_top_eV": 0.0, "rev-vdW-DF2_prefactor_over_the_top_at_300_°C_per_s": "2.6e+11", "log10_rate_constant_per_s": {"rev-vdW-DF2": [3.9, 5.2, 6.1], "r²SCAN+rVV10": [3.7, 5.0, 5.9], "optB88-vdW": [4.6, 5.8, 6.6], "RPBE": [2.6, 4.1, 5.2], "range": [2.0, 1.7, 1.4], "range_without_RPBE": [0.9, 0.8, 0.7]}}}, "in_rev-vdW-DF2": {"apart": {"Ta(NH3)I3*": "Ta to 1 N and 3 Ta; I to 1 Ta (×2); I to 2 Ta", "Ta(NH3)I2*": "Ta to 2 N and 4 Ta; I to 1 Ta; I to 2 Ta", "I*": "I to 2 Ta"}, "along_the_path": {"before": {"eV_against_the_top_on_the_structures_mesh": -0.03, "parting_Ta1–I3_Å": 3.21, "bonded": "Ta to 1 N and 3 Ta; I to 1 Ta (×2); I to 2 Ta"}, "top": {"eV_against_the_top_on_the_structures_mesh": 0.0, "parting_Ta1–I3_Å": 3.68, "bonded": "Ta to 1 N and 3 Ta; I to 1 Ta (×2); I to 2 Ta"}, "after": {"eV_against_the_top_on_the_structures_mesh": -0.46, "parting_Ta1–I3_Å": 4.84, "bonded": "Ta to 1 N and 4 Ta; I to 1 Ta (×2); I to 2 Ta"}}, "at_the_top": {"bonds_to_the_slab_Å": {"Ta1–N(s)": [2.01], "Ta1–Ta(s)": [2.64, 3.26, 3.49], "I2–Ta(s)": [2.88], "I3–Ta(s)": [2.89, 3.15], "I4–Ta(s)": [2.89]}, "own_bonds_Å": {"Ta1–I2": 2.82, "Ta1–I4": 2.88, "Ta1–N5": 2.26, "N5–H6": 1.04, "N5–H7": 1.03, "N5–H8": 1.03}, "bader_charge_e": -0.26, "bader_charges_e": {"Ta1": 1.24, "I2": -0.48, "I3": -0.54, "I4": -0.52, "N5": -1.15, "H6": 0.42, "H7": 0.38, "H8": 0.38}, "work_function_eV": {"clean": 4.28, "with_it": 3.64}, "d_band_centre_of_the_bonded_atoms_when_clean_eV": 0.88, "largest_move_of_a_slab_atom_Å": 0.12, "wavenumbers_cm-1": "7 37 45 56 59 71 98 98 106 121 140 145 170 184 230 374 610 664 1236 1564 1569 3151 3293 3401", "structure_Å": "Ta1 0.00 0.00 1.37; I2 -1.61 -2.12 2.31; I3 3.42 -1.31 1.78; I4 -2.03 1.91 2.09; N5 1.34 1.61 2.21; H6 1.11 2.54 1.82; H7 2.34 1.43 2.00; H8 1.27 1.66 3.24; Ta(s) 0.19 0.18 -1.27; Ta(s) -1.05 2.76 -0.49; Ta(s) -1.08 -2.43 -0.51; N(s) 0.63 -1.44 0.11; Ta(s) 2.12 -2.48 -0.85; Ta(s) 4.36 0.16 -0.51"}}, "doubts": ["Some of these results are doubtful; see the notes after them."], "notes_on_the_results": {"doubts": ["On a rigid slab the saddle has no imaginary mode, so its lowest one is left out of the rates."]}, "run_times": ["a search for a fragment's poses with the learned potential PET-MAD (104 atoms): 1,412 s on 16 vCPUs (Intel Xeon).", "a search for a step's saddles with the learned potential PET-MAD (104 atoms): 574 s on 16 vCPUs (Intel Xeon).", "rev-vdW-DF2 search for a saddle and its ends in our DFT code, with the learned potential PET-MAD choosing the steps, 2 runs (104 atoms): 925 to 7,750 s each on 16 vCPUs (AMD EPYC, Intel Xeon).", "rev-vdW-DF2 relaxation of a slab in our DFT code (96 atoms): 72 s on 16 vCPUs (AMD EPYC).", "rev-vdW-DF2 single point on a slab in our DFT code, with a search for lower electronic states, 3 runs (96 to 104 atoms): 88 to 3,284 s each on 16 vCPUs (AMD EPYC, Intel Xeon).", "r²SCAN+rVV10 single point on a slab in our DFT code, with a search for lower electronic states, 2 runs (96 to 104 atoms): 280 to 834 s each on 16 vCPUs (AMD EPYC, Intel Xeon).", "optB88-vdW single point on a slab in our DFT code, with a search for lower electronic states, 2 runs (96 to 104 atoms): 127 to 231 s each on 16 vCPUs (Intel Xeon).", "RPBE single point on a slab in our DFT code, with a search for lower electronic states, 2 runs (96 to 104 atoms): 103 to 156 s each on 16 vCPUs (Intel Xeon).", "searches for saddles and their ends with a learned potential, and not DFT (104 atoms): 36 s on one shared H100.", "rev-vdW-DF2 force constants of an adsorbate by finite differences in our DFT code, 2 runs (104 atoms): 722 to 1,307 s each on 16 vCPUs (AMD EPYC, Intel Xeon)."]}